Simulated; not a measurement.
{"subject": "Segregation of Co in place of Cu to the coincidence interface of Al-terminated θ-CuAl2(001) with two sheets of graphene", "series": ["Guests in place of Cu at the coincidence interface of Al-terminated θ-CuAl2(001) with two sheets of graphene, in which the guest changes", "Co in place of Cu at the interfaces of CuAl2 (θ phase), in which the other material or the faces that meet changes"], "method": "Plane-wave PAW r²SCAN+rVV10, at a cutoff of 510 eV, with no spin–orbit coupling, zero-point energy or entropy. The periodic cell has 170 sites and one guest for every 1.08 nm² of the interface, 8.5 Å from its images. Its size is fixed, and its second interface, whose atoms are held, is 13.3 Å away across the CuAl2. The learned potential PET-OMAT proposed forms at the interface from 32 starts. r²SCAN+rVV10 relaxed 3 of those forms, mostly the likeliest to be lowest. The perfect crystal, in a cell of 96 sites, was searched likewise. Throughout, the perfect crystal included, the guest replaces one Cu atom. It may prefer another sort of site, which isn't compared here. A guest beside a vacancy wasn't tried, and a large one may lie lower there. Nor was it tried on the sites of the C or inside that, where it may lie lower. Relaxations ran to 0.015 eV/Å, looser than the program's default, on 5 k-points with a Gaussian smearing of 0.25 eV. Each energy is a single point on 27 k-points, at a smearing of 0.15 eV, with a search for lower electronic states, extrapolated to no smearing. In those the program solves a few k-points and interpolates to the rest, which isn't its default, and the search's trials take a coarser mesh. The other cells' meshes are about as dense. The other methods are such single points on r²SCAN+rVV10's lowest structures, scaled to their own volume of CuAl2: rev-vdW-DF2 (390 eV, lengths × 1.0121) and RPBE+D4 (390 eV, lengths × 0.9952). Neighbours are an element's atoms up to 1.25 times as far as its nearest. A Bader charge is left out where the program warned that the basins are ill-defined. A segregation energy is a form's energy less that of the guest's lowest form in the perfect crystal, so a negative one means that the interface binds it. Whether the guest would dissolve or precipitate isn't tested.", "known_errors": "In our tests on 6 cases at interfaces, twice the area moved the lowest segregation energy by 0.04 eV on average (8% of the mean size, and at most 0.11 eV), and the change in the work of separation by 0.07 eV on average (8% of the mean size, and at most 0.18 eV). Harder searches on other potentials found a form over 0.05 eV lower, in the bulk or at the interface, in none of 20 random cases, and on the faces in 4 of 20. None of those tests had a compound wire or SiO2. ", "lab_check": "Too few measurements could be compared to pass or fail our segregation energies at interfaces. Against the only one, a loosely measured enthalpy at Al's interface with Al₂O₃, r²SCAN bound the guest too weakly, by 57% of the measured size.", "clean_interface": {"method": "r²SCAN+rVV10", "surface_cells_of_wire_and_partner": [3, 20], "angle_between_their_shortest_lattice_vectors_deg": 15.0, "wire_strain_percent": 0, "partner_principal_strains_percent": [3.5, -0.4], "wire_thickness_A": 13.3, "partner_thickness_A": 6.5, "wire_atoms_in_a_full_layer": 18, "wire_atoms_added_at_the_interface": 0, "wires_outer_layers": [{"atoms": 12, "spacing_from_the_partners_first_layer_A": 3.49}, {"atoms": 6, "spacing_from_the_partners_first_layer_A": 4.45}], "pairs_across_the_interface": {"Al-C": {"shortest_A": 3.5}, "Cu-C": {"shortest_A": 4.48}}, "work_of_separation_J_m2": 0.35, "work_of_parting_one_layer_within_the_wire_J_m2": 2.4, "found_by": "learned potentials' searches over translations and the number of the wire's formula units, with the lowest forms relaxed in r²SCAN+rVV10. The orientation and termination were chosen, and the interface was kept sharp."}, "doubts": ["Some of these results are doubtful; see the notes after them."], "in_the_perfect_crystal": [{"form": "in place of Cu", "r²SCAN+rVV10": {"site_without_the_guest": {"neighbours": "2 Cu at a mean 2.39 Å and 8 Al at a mean 2.55 Å", "Voronoi_volume_A3": 12.0}, "guest_to_neighbours_A": {"Cu": [2.43, 2.43], "Al": [2.47, 2.47, 2.47, 2.47, 2.47, 2.47, 2.47, 2.47]}, "guest_Voronoi_volume_A3": 11.2, "largest_move_of_the_host_A": 0.09, "guest_Bader_charge_e": -3.48}}], "at_the_interface": [{"form": "in place of Cu, 2.7 Å from the plane", "such_places_per_nm2": 1.86, "r²SCAN+rVV10": {"site_without_the_guest": {"neighbours": "1 Cu at a mean 2.45 Å and 8 Al at a mean 2.53 Å", "Voronoi_volume_A3": 13.4}, "guest_to_neighbours_A": {"Al": [2.37, 2.37, 2.37, 2.37, 2.51, 2.51, 2.51, 2.51], "Cu": [2.41]}, "guest_Voronoi_volume_A3": 11.8, "largest_move_of_the_host_A": 0.15, "segregation_energy_eV": -0.09}}, {"form": "in place of Cu, 2.7 Å from the plane", "such_places_per_nm2": 1.86, "r²SCAN+rVV10": {"site_without_the_guest": {"neighbours": "1 Cu at a mean 2.45 Å and 8 Al at a mean 2.53 Å", "Voronoi_volume_A3": 13.4}, "guest_to_neighbours_A": {"Al": [2.36, 2.36, 2.37, 2.37, 2.51, 2.51, 2.51, 2.51], "Cu": [2.41]}, "guest_Voronoi_volume_A3": 11.8, "largest_move_of_the_host_A": 0.15, "segregation_energy_eV": -0.08}}, {"form": "in place of Cu, 2.7 Å from the plane", "such_places_per_nm2": 1.86, "r²SCAN+rVV10": {"site_without_the_guest": {"neighbours": "1 Cu at a mean 2.47 Å and 8 Al at a mean 2.54 Å", "Voronoi_volume_A3": 13.6}, "guest_to_neighbours_A": {"Al": [2.37, 2.37, 2.38, 2.38, 2.51, 2.51, 2.51, 2.52], "Cu": [2.42]}, "guest_Voronoi_volume_A3": 11.9, "largest_move_of_the_host_A": 0.15, "segregation_energy_eV": -0.08}}], "lowest_form": {"segregation_energy_eV": {"r²SCAN+rVV10": -0.09, "rev-vdW-DF2": -0.1, "RPBE+D4": -0.12}, "agreement": "The methods agree on the sign. In r²SCAN+rVV10, rev-vdW-DF2 and RPBE+D4 the interface binds the guest. They span 0.03 eV, or 25% of the largest."}, "cohesion": {"method": "The cell is parted between its two materials by 13 Å of vacuum, with a dipole correction, and relaxed. The change in the work of separation is the guest's energy on the faces less that in its lowest form at the interface (Rice and Wang's measure), so a positive one strengthens it and a negative one embrittles it. This is ideal brittle parting, with no plasticity, and it matters only as far as the guest gathers there. r²SCAN+rVV10 relaxed 1 of the potential's forms on the faces. The two materials stay joined at the cell's second interface.", "lab_check": "This sort missed its lab check, of the sign of a guest's effect on adhesion. With the guest in the lowest form that counted on either face, r²SCAN (in some cases r²SCAN+rVV10) had the right sign in 12 of 13 cases where it lowers a measured adhesion, and in 6 of 11 where it raises one (3 of 11 before we found values on oxides' faces unsound, and stopped counting them). With the guest kept on the wire's face those were 9 of 13 and 9 of 11. Most of the measurements are loose, and a bare face can be far more reactive than a real one.", "doubts": ["Some of these results are doubtful; see the notes after them."], "with_the_guest_on_the_face_of_the_wire": {"form": "in place of Cu, 1.1 Å beneath the outermost plane of the face of CuAl2", "r²SCAN+rVV10": {"site_without_the_guest": {"neighbours": "1 Cu at a mean 2.45 Å and 8 Al at a mean 2.53 Å", "Voronoi_volume_A3": 13.5}, "guest_to_neighbours_A": {"Al": [2.37, 2.37, 2.37, 2.37, 2.5, 2.51, 2.51, 2.51], "Cu": [2.41]}, "guest_Voronoi_volume_A3": 11.9, "largest_move_of_the_host_A": 0.15, "change_in_work_function_eV": 0.06, "segregation_energy_eV": -0.12}, "change_in_work_of_separation_eV_per_guest": {"r²SCAN+rVV10": -0.04, "rev-vdW-DF2": -0.03, "RPBE+D4": -0.04}, "at_this_coverage": {"r²SCAN+rVV10": {"J_m2": -0.01, "percent_of_the_clean_work": -1.7}}, "agreement": "In r²SCAN+rVV10, rev-vdW-DF2 and RPBE+D4 the value is within 0.05 eV of zero."}, "with_the_guest_on_the_face_of_the_other_material": "No form there counted, so there's no value, though that parting may be the easier one.", "notes_on_the_results": {"doubts": ["In RPBE+D4, on the faces, the program questioned a state or an energy (dispersion_reference_change)."]}}, "structure": {"about": "The lowest form at the interface, relaxed in r²SCAN+rVV10, in Å, from the guest outwards. The interface is normal to z.", "cell": [[5.99, 5.99, 0.0], [-11.981, 5.99, 0.0], [-0.42, -0.42, 19.72]], "atoms": "Co 0.00 0.00 0.00; Al 1.94 -0.89 1.02; Al -1.94 0.87 1.04; Al -0.89 -1.94 1.04; Al 0.90 1.93 1.05; Cu 0.00 0.00 -2.41; Al -0.91 2.01 -1.18; Al 0.89 -2.01 -1.20; Al 2.01 0.93 -1.19; Al -2.02 -0.92 -1.19; Al -0.85 3.88 1.07; Al 3.89 0.88 1.06; Al 0.86 -3.90 1.06; Al -3.89 -0.89 1.08; Cu 2.96 -2.98 0.11; Al 3.93 -0.94 -1.19; Cu -2.98 2.98 0.15; Al -0.97 -2.03 -3.57; Al -3.95 0.95 -1.15; Al -2.05 0.97 -3.57; Al 0.96 2.05 -3.57; Al -0.96 -3.95 -1.17; Al 2.04 -0.96 -3.58; Al 0.95 3.96 -1.16; Cu -3.00 -3.00 0.14; C 0.92 -0.18 4.58; C -0.09 -1.18 4.59; C 0.51 1.22 4.58; Cu 0.00 0.01 -4.77; Cu -2.99 2.98 -2.31; Cu 2.98 -2.98 -2.34; Cu 2.99 3.00 -2.32; C -1.48 -0.78 4.58; C -0.88 1.62 4.58; C -1.89 0.62 4.58; C 2.31 -0.58 4.59; C 0.32 -2.57 4.60; C 1.52 2.22 4.58; Al -0.98 3.96 -3.52; Al 0.96 -3.96 -3.54; Al 3.96 0.97 -3.54; Al -3.97 -0.97 -3.53; C -2.48 -1.78 4.58; Al 5.00 -2.03 1.10; Al -2.05 5.03 -1.14; Al 2.04 -5.04 -1.17; C -1.29 3.01 4.58; Al -5.11 2.13 1.07; C 3.31 0.42 4.59; C 2.71 -1.97 4.59; C 2.91 1.81 4.59; C -3.28 1.02 4.59; C 1.71 -2.98 4.59; C -0.69 -3.58 4.60; C 1.11 3.61 4.58; C -2.08 -3.17 4.59; Cu 5.98 0.00 0.11; Cu -5.99 0.02 0.15; C -0.28 4.02 4.59; C -3.88 -1.37 4.58; C -4.28 0.02 4.59; C -2.68 3.42 4.59; Cu -3.01 2.99 -4.72; Al -2.06 -0.94 -5.94; Al 2.06 0.96 -5.93; Al -0.97 2.05 -5.94; Cu 2.99 3.00 -4.73; Cu 3.00 -3.00 -4.74; C -3.68 2.41 4.59; Al 0.96 -2.04 -5.95; Cu 5.99 0.00 -2.35; Cu -6.01 0.00 -2.32; Al 3.89 -5.05 1.08; Al -5.04 2.02 -3.52; Al 5.03 -2.03 -3.54; Al 5.03 -3.93 -1.17; C 4.70 0.02 4.59; C 4.11 -2.38 4.58; C 2.11 -4.37 4.58; C 5.11 -1.37 4.58; Cu 0.01 0.01 -7.15; Al 0.94 3.93 -5.91; Al 3.94 -0.94 -5.92; Al -3.97 0.94 -5.91; Al 3.95 -5.02 -3.54; Al -3.96 5.02 -3.54; C -5.67 0.42 4.59; Al 6.93 -2.05 -1.17; C -3.08 4.81 4.59; C 5.71 1.02 4.59; C -5.07 2.82 4.59; C 4.51 -3.77 4.58; C 3.51 -4.78 4.58; Cu 5.99 0.00 -4.74; Cu -6.01 -0.01 -4.73; C -6.08 1.81 4.59; C -0.47 0.14 7.96; C 0.54 1.14 7.91; Al -2.07 5.03 -5.91; C -0.07 -1.27 7.94; Al 5.05 2.06 -5.91; Al 2.05 -5.04 -5.93; C -6.68 -0.58 4.59; C -1.87 0.54 7.91; C 6.50 -1.78 4.59; C 1.92 0.73 7.91; Al 8.06 -0.92 1.08; C 1.33 -1.66 7.90; C 2.33 -0.66 7.89; C 0.13 2.53 7.89; C -1.07 -2.27 7.90; Cu -3.03 2.97 -7.13; Cu 3.00 -2.98 -7.14; Cu 3.00 3.01 -7.14; C -2.87 -0.47 7.89; C -2.26 1.93 7.92; C 7.10 0.62 4.58; C -2.46 -1.85 7.91; C -1.27 2.93 7.89; Al -0.93 -2.02 -8.26; Al -2.06 0.92 -8.26; Al 2.07 -0.92 -8.26; Al 0.97 2.07 -8.26; C 2.93 1.73 7.96; C 1.72 -3.06 7.94; C -0.67 -3.66 7.89; C 1.12 3.53 7.91; C 3.72 -1.07 7.91; C 7.51 -0.78 4.58; C 0.72 -4.06 7.90; C -4.26 -0.06 7.90; C -3.66 2.33 7.97; C 4.32 1.33 7.92; C -3.47 -2.86 7.97; C -1.68 4.32 7.92; Al -1.01 3.90 -8.25; Al 0.97 -3.93 -8.26; Al -3.98 -0.96 -8.26; Al 3.97 0.98 -8.27; C 3.12 -3.46 7.96; C 4.72 -0.06 7.96; C 4.13 -2.45 7.91; C -8.07 -0.18 4.59; C -4.67 1.32 7.92; Cu 5.99 0.01 -7.14; Cu -6.02 -0.03 -7.12; Al 6.92 -2.05 -5.91; Al -6.95 2.04 -5.92; Cu 0.03 0.05 -9.51; C -5.26 -1.07 7.93; C -4.07 3.73 7.93; C -3.07 4.73 7.90; Al 5.06 -2.02 -8.26; Al -5.09 2.00 -8.25; C 3.53 -4.86 7.91; C 5.52 -2.86 7.89; C 6.12 -0.47 7.97; C -6.06 1.73 7.89; C 2.52 -5.86 7.89; Cu -3.09 2.91 -9.50; C -6.66 -0.66 7.97; Cu 3.04 -2.96 -9.51; C 6.52 -1.87 7.91; Cu 3.03 3.04 -9.51; Al 3.91 -5.05 -8.26; Al -3.96 5.01 -8.26; C -7.06 0.74 7.92; C 7.13 0.54 7.91; Cu 6.03 0.04 -9.51; Cu -6.08 -0.08 -9.50"}, "notes_on_the_results": {"doubts": ["In RPBE+D4, at the interface, the program questioned a state or an energy (dispersion_reference_change)."]}, "run_times": ["r²SCAN+rVV10 stresses of the perfect crystal, for its lattice, in the DFT code (6 atoms): 122 s on 16 vCPUs (AMD EPYC).", "relaxations with the learned potential PET-OMAT, which propose the guest's sites, 3 runs (96 to 170 atoms): 44 to 286 s each on 16 vCPUs (AMD EPYC, Intel Xeon).", "r²SCAN+rVV10 relaxation, 6 runs (96 to 170 atoms): 73 to 2,481 s each on 8 vCPUs (AMD EPYC, AMD EPYC 9755, Intel Xeon).", "r²SCAN+rVV10 single point, with a search for lower electronic states, in the DFT code (96 atoms): 580 s on 8 vCPUs (Intel Xeon).", "r²SCAN+rVV10 single point, with a search for lower electronic states, in the DFT code, 3 runs (96 to 170 atoms): 316 to 729 s each on 16 vCPUs (AMD EPYC, Intel Xeon).", "rev-vdW-DF2 stresses of the perfect crystal, for its lattice, in the DFT code (6 atoms): 88 s on 16 vCPUs (AMD EPYC).", "rev-vdW-DF2 single point, with a search for lower electronic states, in the DFT code, 2 runs (96 atoms): 172 to 336 s each on 8 vCPUs (AMD EPYC, Intel Xeon).", "RPBE+D4 stresses of the perfect crystal, for its lattice, in the DFT code (6 atoms): 64 s on 16 vCPUs (AMD EPYC).", "RPBE+D4 single point, with a search for lower electronic states, in the DFT code, 2 runs (96 atoms): 149 to 416 s each on 8 vCPUs (AMD EPYC, Intel Xeon).", "r²SCAN+rVV10 relaxation, in which at least one calculation stopped for want of memory, 3 runs: 425 to 907 s each on 8 vCPUs (AMD EPYC, Intel Xeon).", "r²SCAN+rVV10 relaxation, 3 runs (170 atoms): 391 to 634 s each on 16 vCPUs (AMD EPYC, Intel Xeon, Intel Xeon 6975P-C).", "r²SCAN+rVV10 single point, with a search for lower electronic states, in the DFT code, 4 runs (170 atoms): 28 to 50 s each on one H100.", "rev-vdW-DF2 single point, with a search for lower electronic states, in the DFT code, 4 runs (170 atoms): 23 to 29 s each on one H100.", "RPBE+D4 single point, with a search for lower electronic states, in the DFT code, 4 runs (170 atoms): 25 to 58 s each on one H100.", "r²SCAN+rVV10 relaxation (170 atoms): 67 s on one H100."]}